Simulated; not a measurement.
{"material": "amorphous Si₉₄Zr₆ oxynitride with 91% N", "family": "silicate glasses and oxynitrides", "design": {"base": "Si", "second": "Zr", "second_percent": 6, "third": null, "third_percent": 0, "fourth": null, "fourth_percent": 0, "nitrogen": 91}, "nominal_atomic_percent": {"N": 52.68, "O": 5.21, "Si": 39.59, "Zr": 2.53}, "method": "One cell of this glass, which learned potentials quenched from the melt and DFT then relaxed. One cell's values scatter about the glass's. Springs kept the hot anions from pairing. So fast a quench leaves more disorder than a real glass has, and the composition may really crystallise or unmix. VASP then calculated the cells in r²SCAN+rVV10 at one k-point, without spin. A cell counts as relaxed if no force is over 0.15 eV/Å. A learned potential proposes how the ions follow a strain or a field, and directions in which it slides are pinned. That can leave one cell's modulus a fifth too high. The moduli are Voigt's averages, an upper bound. Neighbours are counted within 1.32 times the cation's usual distance to its three nearest anions, and their means are over the cations. The mean bond length averages each kind of bond's median. The formation energy is from the elements' crystals and molecules, whose runs had their own cutoff and k-meshes, with no correction. The electrons' responses are plain r²SCAN's. The spectrum is of independent electrons on a finer mesh, with the empty bands raised by HSE06's shift. Tauc's line is fitted where α is 30,000 to 200,000 per cm, and no gap is given where it ends well below the cells' lowest transitions. The index is at 633 nm, from ε∞ in a finite field, with that spectrum's dispersion.", "check_against_measurements": {"summary": "Against measurements on dense films and bulk glasses of oxides and oxynitrides, this method's mean error, and its root-mean-square error in a change, were: density 1% low and 5% (45 cases); Young's modulus 18% low and 21% (29 cases); index 1% high and 3% (34 cases); dielectric constant κ 3% low and 37% (76 cases); Tauc gap 13% low and 23% (31 cases, and 1 with no value). Over amorphous materials of all sorts, they were 1% high and 2% for 50 bond lengths, and 1% high and 13% for 53 coordination numbers. No formation energy or thermal conductivity was compared.", "properties": {"density": {"bar": "met", "least_change_taken_as_resolved": "12%"}, "Young's modulus": {"bar": "missed, with an error in a change of 21% (23% among films), against a bar of 11% and 64% for predicting no change", "least_change_taken_as_resolved": "26%"}, "refractive index": {"bar": "missed, with an error in a change of 4.1% among films, against a bar of 3.5% and 19% for predicting no change", "least_change_taken_as_resolved": "7%"}, "dielectric constant κ": {"bar": "missed, with an error in a change of 37% (45% among films), against a bar of 15% and 90% for predicting no change", "least_change_taken_as_resolved": "45%"}, "Tauc gap": {"bar": "missed, with an error in a change of 23%, against a bar of 9% and 39% for predicting no change", "least_change_taken_as_resolved": "26%"}, "mean bond length": {"bar": "missed, with an error in a change of 2.7% among films, against a bar of 2% and 22% for predicting no change", "least_change_taken_as_resolved": "4%"}, "mean coordination number": {"bar": "missed, with an error in a change of 13% (15% among films), against a bar of 10% and 69% for predicting no change", "least_change_taken_as_resolved": "17%"}}}, "atoms_in_the_cell": {"N": 52, "O": 6, "Si": 40, "Zr": 2}, "density_g_per_cm3": 3.247, "youngs_modulus_gpa": 256.023, "mean_coordination": 4.048, "mean_bond_length_angstrom": 1.753, "formation_energy_ev_per_atom": -1.28, "static_dielectric_constant": 8.905, "refractive_index": 2.061, "tauc_gap_ev": 3.971, "bulk_modulus_gpa": 182.509, "shear_modulus_gpa": 101.099, "electronic_dielectric_constant": 4.12, "hse06_gap_between_levels_at_gamma_ev": 4.231, "failures": [], "structure_from_the_learned_potential": {"cubic_cell_side_angstrom": 10.289, "positions_angstrom": {"N": [[6.617, 1.58, 0.492], [2.728, 4.047, 8.44], [8.62, 6.015, 1.168], [9.657, 5.574, 7.391], [6.627, 7.133, 9.767], [5.425, 2.999, 7.633], [2.022, 9.688, 2.617], [2.73, 9.335, 9.348], [3.159, 1.6, 7.21], [0.903, 8.284, 0.694], [3.422, 6.479, 9.8], [6.261, 7.903, 2.68], [3.669, 4.21, 5.874], [0.13, 9.88, 8.295], [6.727, 0.234, 3.063], [5.894, 8.77, 5.664], [10.217, 4.342, 3.067], [8.295, 1.738, 8.998], [0.604, 2.395, 8.434], [6.408, 2.996, 4.196], [0.779, 5.597, 9.921], [0.737, 0.589, 5.854], [4.499, 7.938, 7.793], [4.882, 9.827, 0.932], [5.756, 5.521, 1.389], [0.498, 8.31, 5.651], [10.106, 1.51, 3.273], [7.418, 9.465, 8.56], [8.603, 9.376, 6.032], [3.103, 1.726, 9.968], [7.428, 4.618, 6.374], [2.847, 1.604, 4.529], [9.415, 7.452, 9.443], [8.732, 2.074, 5.738], [9.001, 8.772, 3.269], [0.228, 0.552, 0.257], [7.588, 5.285, 3.428], [2.69, 4.631, 3.693], [3.65, 7.35, 2.019], [1.686, 7.128, 7.761], [0.894, 3.175, 5.48], [3.25, 4.414, 0.849], [8.838, 3.232, 1.364], [5.294, 5.381, 7.975], [7.199, 7.207, 7.259], [5.909, 0.984, 5.841], [5.23, 0.508, 8.636], [3.317, 7.069, 5.39], [7.315, 4.267, 9.516], [4.104, 1.752, 2.184], [4.359, 9.673, 3.64], [0.957, 6.677, 2.411]], "O": [[5.39, 5.653, 4.274], [1.531, 2.633, 1.649], [0.986, 5.902, 5.114], [8.621, 6.785, 5.132], [3.191, 9.559, 6.105], [8.014, 9.122, 0.871]], "Si": [[6.858, 0.659, 9.26], [6.545, 4.219, 7.937], [10.236, 1.789, 4.931], [0.037, 2.841, 2.236], [8.761, 4.755, 2.314], [5.756, 10.073, 4.542], [1.63, 7.111, 5.99], [2.32, 2.366, 8.54], [6.77, 4.486, 4.695], [10.224, 9.613, 6.637], [9.258, 8.243, 4.843], [1.144, 5.421, 3.538], [1.027, 9.497, 9.748], [7.145, 2.001, 5.229], [7.134, 5.712, 0.254], [4.284, 8.328, 6.135], [5.814, 6.947, 8.251], [0.203, 6.48, 8.537], [5.63, 0.944, 1.747], [3.744, 5.511, 4.778], [8.287, 6.127, 6.576], [7.228, 8.873, 6.882], [4.917, 1.438, 7.254], [3.967, 0.172, 9.812], [4.74, 8.662, 2.238], [10.245, 6.745, 0.727], [7.826, 2.783, 0.063], [9.933, 1.121, 9.042], [2.523, 3.309, 4.892], [3.087, 2.703, 1.13], [2.424, 0.703, 5.949], [3.208, 0.582, 3.195], [4.105, 5.928, 1.0], [2.397, 5.079, 9.774], [2.012, 7.998, 2.026], [4.142, 4.213, 7.499], [7.541, 9.033, 2.474], [6.289, 6.211, 2.854], [7.954, 8.268, 9.678], [3.062, 7.741, 8.712]], "Zr": [[9.835, 3.517, 6.987], [0.032, 10.066, 2.147]]}}, "structure_relaxed_by_dft": {"cubic_cell_side_angstrom": 10.29, "positions_angstrom": {"N": [[6.631, 1.574, 0.498], [2.732, 4.047, 8.442], [8.618, 6.016, 1.169], [9.658, 5.564, 7.382], [6.631, 7.139, 9.771], [5.427, 2.999, 7.625], [2.022, 9.693, 2.615], [2.726, 9.331, 9.359], [3.166, 1.6, 7.214], [0.891, 8.291, 0.7], [3.418, 6.48, 9.812], [6.262, 7.91, 2.687], [3.667, 4.214, 5.878], [0.129, 9.886, 8.297], [6.73, 0.238, 3.08], [5.893, 8.767, 5.666], [10.222, 4.339, 3.063], [8.292, 1.744, 8.989], [0.607, 2.396, 8.428], [6.397, 3.0, 4.178], [0.78, 5.587, 9.919], [0.749, 0.594, 5.857], [4.496, 7.938, 7.792], [4.885, 9.839, 0.933], [5.758, 5.532, 1.395], [0.5, 8.318, 5.656], [10.119, 1.5, 3.272], [7.421, 9.462, 8.565], [8.603, 9.379, 6.037], [3.098, 1.723, 9.976], [7.421, 4.615, 6.371], [2.851, 1.61, 4.532], [9.422, 7.446, 9.446], [8.729, 2.088, 5.719], [9.005, 8.773, 3.275], [0.209, 0.562, 0.26], [7.588, 5.284, 3.433], [2.691, 4.634, 3.693], [3.648, 7.356, 2.017], [1.692, 7.121, 7.757], [0.887, 3.191, 5.475], [3.27, 4.406, 0.845], [8.846, 3.232, 1.361], [5.298, 5.377, 7.989], [7.194, 7.202, 7.258], [5.905, 0.983, 5.832], [5.231, 0.514, 8.647], [3.318, 7.069, 5.387], [7.31, 4.265, 9.525], [4.112, 1.756, 2.189], [4.356, 9.673, 3.635], [0.96, 6.671, 2.398]], "O": [[5.386, 5.655, 4.277], [1.535, 2.644, 1.651], [0.988, 5.919, 5.1], [8.623, 6.788, 5.135], [3.188, 9.556, 6.101], [8.02, 9.122, 0.88]], "Si": [[6.86, 0.652, 9.265], [6.548, 4.211, 7.939], [10.243, 1.79, 4.932], [0.036, 2.835, 2.235], [8.762, 4.755, 2.316], [5.746, 10.066, 4.546], [1.633, 7.12, 5.989], [2.324, 2.365, 8.544], [6.768, 4.482, 4.697], [10.228, 9.626, 6.638], [9.258, 8.245, 4.853], [1.145, 5.421, 3.533], [1.019, 9.505, 9.751], [7.145, 1.984, 5.187], [7.13, 5.714, 0.257], [4.285, 8.324, 6.132], [5.811, 6.946, 8.259], [0.205, 6.468, 8.534], [5.636, 0.955, 1.757], [3.742, 5.51, 4.779], [8.281, 6.123, 6.573], [7.227, 8.873, 6.884], [4.926, 1.434, 7.256], [3.963, 0.173, 9.813], [4.739, 8.667, 2.234], [10.247, 6.738, 0.724], [7.828, 2.783, 0.063], [9.933, 1.13, 9.04], [2.52, 3.313, 4.895], [3.095, 2.701, 1.137], [2.435, 0.709, 5.952], [3.205, 0.586, 3.196], [4.105, 5.929, 1.009], [2.403, 5.074, 9.777], [2.009, 7.999, 2.024], [4.149, 4.209, 7.501], [7.542, 9.038, 2.487], [6.298, 6.219, 2.861], [7.96, 8.266, 9.682], [3.061, 7.738, 8.716]], "Zr": [[9.823, 3.507, 6.985], [0.03, 10.059, 2.146]]}}, "run_times": ["melt and quench on the learned potential PET-MAD-S 1.6 (with VASP's single points, to correct its pressure), 6 runs (100 to 102 atoms): 6,514 to 6,930 s each on 4 vCPUs (AMD EPYC).", "r²SCAN+rVV10 relaxation in VASP, 6 runs (100 to 102 atoms): 202 to 296 s each on 16 vCPUs (AMD EPYC, Intel Xeon).", "r²SCAN response to a field in VASP, 4 runs (100 to 102 atoms): 474 to 1,541 s each on 16 vCPUs (AMD EPYC, Intel Xeon).", "r²SCAN+rVV10 force constants in VASP, 4 runs (100 to 102 atoms): 365 to 477 s each on 16 vCPUs (AMD EPYC).", "r²SCAN+rVV10 elastic constants in VASP, 6 runs (100 to 102 atoms): 622 to 1,457 s each on 16 vCPUs (AMD EPYC, Intel Xeon).", "HSE06 levels in VASP, 4 runs (100 to 102 atoms): 122 to 154 s each on 16 vCPUs (AMD EPYC, Intel Xeon).", "r²SCAN optical spectrum in VASP, 4 runs (100 to 102 atoms): 373 to 548 s each on 16 vCPUs (AMD EPYC, Intel Xeon)."]}